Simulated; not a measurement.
{"formula": "Ba2Pd3AgIn4", "space_group": "P-4m2", "property": "electric field gradients and quadrupole couplings", "method": {"name": "r²SCAN", "program": "our DFT code", "known_error": "In our tests on 74 crystals, 83 quadrupole couplings of various elements lay typically 10% from the measured ones, and within 25% four times in five, though small ones can be far off."}, "notes": ["The gradients are for atoms at rest. Vzz is the tensor's principal value of largest size. A coupling is the size of eQVzz/h, for the isotope's tabulated quadrupole moment Q (Stone, IAEA, INDC(NDS)-0833, 2021). A site's number counts its element's sites in the structure's order.", "Spin–orbit coupling is left out, which can move the gradients at and beside In. In our tests it moved some heavy elements' by next to nothing, and Bi's in Bi₂Se₃ by over half."], "caution": "Some of these results are doubtful; see the notes after them.", "structure": {"cell": {"a": 4.899, "c": 10.514}, "sites": [["Ba", "2g", 0, 0.5, 0.2414], ["Pd", "1a", 0, 0, 0], ["Pd", "2g", 0, 0.5, 0.6203], ["Ag", "1b", 0.5, 0.5, 0], ["In", "1c", 0.5, 0.5, 0.5], ["In", "1d", 0, 0, 0.5], ["In", "2g", 0, 0.5, 0.8777]], "relaxed_in": "r²SCAN", "starting_structure": "a calculated one from the Alexandria database"}, "values": {"sites": {"Ba": {"Vzz_1e21_V_per_m2": -0.43, "asymmetry": 0.96, "isotope": "137Ba", "quadrupole_coupling_size_MHz": 2.43, "highest_NQR_line_MHz": 1.39}, "Pd1": {"Vzz_1e21_V_per_m2": 7.6, "asymmetry": 0.0, "isotope": "105Pd", "quadrupole_coupling_size_MHz": 121, "highest_NQR_line_MHz": 36.4}, "Pd2": {"Vzz_1e21_V_per_m2": -2.1, "asymmetry": 0.16, "isotope": "105Pd", "quadrupole_coupling_size_MHz": 33.5, "highest_NQR_line_MHz": 9.99}, "Ag": {"Vzz_1e21_V_per_m2": 9.68, "asymmetry": 0.0}, "In1": {"Vzz_1e21_V_per_m2": 5.67, "asymmetry": 0.0, "Vzz_axis": "along c", "isotope": "115In", "quadrupole_coupling_size_MHz": 106, "highest_NQR_line_MHz": 17.6}, "In2": {"Vzz_1e21_V_per_m2": 5.69, "asymmetry": 0.0, "Vzz_axis": "along c", "isotope": "115In", "quadrupole_coupling_size_MHz": 106, "highest_NQR_line_MHz": 17.7}, "In3": {"Vzz_1e21_V_per_m2": -3.94, "asymmetry": 0.55, "Vzz_axis": "along c (towards a neighbouring Pd)", "isotope": "115In", "quadrupole_coupling_size_MHz": 73.6, "highest_NQR_line_MHz": 12.0}}}, "ground_state": {"method": "r²SCAN", "program": "our DFT code", "energy_above_hull_meV_per_atom": 28, "magnetic_order": "none"}, "notes_on_the_results": {"notes": ["By Löwdin's projections, In1's p orbital along the axis of Vzz holds 0.62 electrons, and the two across it 0.68 each on average; In2's p orbital along the axis of Vzz holds 0.61 electrons, and the two across it 0.67 each on average; In3's p orbital along the axis of Vzz holds 0.74 electrons, and the two across it 0.71 each on average. These counts move charge from anions to cations, so they compare only between sites with like neighbours, and to about 0.03 electron. In our tests an imbalance of under 0.2 electron followed the gradient poorly.", "The gradient at Pd1 and Pd2 is what is left of large parts that cancel. In our repeats of gradients over 0.3 × 10²¹ V/m² that passed our other checks, our DFT code's and VASP's sizes differed by over a quarter at 3 of 36 sites of Pd and 12 of 55 of Pt.", "At Ba, Pd1, Pd2 and Ag, a coarser mesh of k-points may change the gradient by up to a quarter, or by 0.04 × 10²¹ V/m² where it is small.", "Where the asymmetry is near 1, Vzz's sign and axis say little."]}, "run_times": {"this_property": ["Our DFT code, r²SCAN single point with electric field gradients (10 atoms, 1,568 k-points): 31 s on 16 vCPUs (AMD EPYC).", "Our DFT code, r²SCAN single point with electric field gradients (10 atoms, 726 k-points): 55 s on 4 vCPUs (AMD EPYC).", "Our DFT code, r²SCAN single point (10 atoms, 384 k-points): 47 s on 4 vCPUs (AMD EPYC).", "Together these used 15 vCPU-minutes."]}}